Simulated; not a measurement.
{"formula": "Ag2ZnGeS4", "space_group": "I-4", "property": "vacancy", "of": {"defect": "S vacancy", "charge": 0}, "method": {"name": "r²SCAN supercell, relaxed in a fixed cell", "program": "dft", "known_error": "In 25 pure metals the vacancy's energy was 0.3 eV from the measured one on average and up to 1.1 eV off, and five vacancies other than O's in compounds with a gap were 0.2 to 1.1 eV too low; no alloy or metallic compound was checked, and of magnetic compounds only two oxides, whose O vacancies were 0.3 and 0.9 eV too high."}, "notes": ["It is in a supercell of 64 atoms that repeats every 11.5 Å.", "In the compound the chemical potential of S is at most its element's, and wherever it is lower, the vacancy costs less by as much.", "Only the neutral defect was calculated, though in a crystal with a gap a charged one may cost less.", "The remaining notes are on the crystal's structure and ground state.", "r²SCAN puts Cu's and Ag's filled d levels too high, so such a compound's gap is typically 0.6 to 1.1 eV too narrow, and can close."], "structure": {"cell": {"a": 5.743, "c": 10.414}, "sites": [["Ag", "2a", 0, 0, 0], ["Ag", "2c", 0, 0.5, 0.25], ["Zn", "2b", 0, 0, 0.5], ["Ge", "2d", 0, 0.5, 0.75], ["S", "8g", 0.2101, 0.2598, 0.6275]], "relaxed_in": "r²SCAN", "starting_structure": "a calculated one from the Materials Project"}, "values": {"formation_energy_with_its_atom_put_in_its_element_eV": 2.02, "the_same_with_no_atom_moved_eV": 3.07, "element_as": "orthorhombic S₈ (space group Fddd)", "change_of_net_moment_muB": 0.0}, "ground_state": {"method": "r²SCAN", "program": "dft", "energy_above_hull_meV_per_atom": 0, "magnetic_order": "none"}, "notes_on_the_results": {"notes": ["Relaxing moves the nearest atoms: 1 Ge by 0.36 Å inwards; 1 Zn by 0.59 Å outwards; 2 Ag by between 1.11 Å inwards and 0.05 Å outwards. The distances that shorten by 0.4 Å or more, to under 3.6 Å, are 1 Ag–Ge from 3.88 to 2.61 Å and 1 Ag–Ag from 3.88 to 3.02 Å.", "The crystal's gap in r²SCAN is 1.45 eV, and the vacancy leaves no level deep in it, and no free electrons or holes. Its filled levels lie in the valence band or near it, so any electrons that it frees lie that low, which doesn't rule out a deep donor.", "A learned potential (PET-OMat) gave DFT its first guess. It also pushed the atoms around this vacancy to look for other minima, and the lowest that it reached in that way led DFT to the form that counts. Such a search can miss a still lower one. From the undistorted crystal, DFT reached the same energy. Also relaxed: the same site from its first guess, 0.18 eV higher (its largest move is Zn's 0.60 Å and its shortest new contact is Ag–Zn at 3.37 Å)."]}, "run_times": {"this_property": ["The learned potential PET-OMat, relaxations of a supercell with a vacancy (63 atoms, 1 defect position): 46 s on 16 vCPUs (Intel Xeon).", "r²SCAN relaxation in a fixed cell, 4 runs (9 k-points): from 43 s (64 atoms, 6 steps) to 79 s (63 atoms, 12 steps) on 16 vCPUs (AMD EPYC), summing to 3.6 min.", "r²SCAN single point, 8 runs (63 atoms): from 28 s (9 k-points) to 82 s (9 k-points, spin-polarised) on 16 vCPUs (AMD EPYC), summing to 7.0 min.", "r²SCAN single point, 2 runs (8 atoms): 8 s (72 k-points) and 9 s (128 k-points) on 4 vCPUs (AMD EPYC).", "Together these used 3.1 vCPU-hours.", "Its runs, timed or not, include those on the perfect crystal, but not any shared ones behind its element's energy."]}}